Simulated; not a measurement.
{"formula": "AcCrO4F", "space_group": "C2/m", "property": "spin–orbit splittings at the band edges", "method": {"name": "r²SCAN with spin–orbit coupling", "program": "dft", "known_error": "In our tests on 11 semiconductors with no atom heavier than tellurium, r²SCAN's split-off energies were typically 5% under the measured ones (in Carrier and Wei, arXiv:cond-mat/0403409), while its gaps are usually too narrow, and its spin splittings have had only one test against measurement (Sakano et al., arXiv:1205.3005)."}, "notes": ["The bands, and so the gap, were made self-consistent with spin–orbit coupling, with no atom moved.", "The crystal has an inversion, which with time reversal keeps every level twofold, so no band's spins are split.", "Coordinates of k are in the reciprocal axes of the conventional cell.", "The remaining notes are on the crystal's structure and ground state.", "In a chromate or an alkali metal's vanadate, the gap in r²SCAN can be too wide, as four were by 15 to 23% in our tests."], "values": {"r²SCAN_gap_without_the_coupling_eV": 2.94, "r²SCAN_gap_with_the_coupling_eV": 2.93, "valence_top_at": "Γ", "conduction_bottom_at": "zone-boundary point k = (0, 0, 0.5)", "valence_spin_splitting_meV": 0, "valence_spin_splitting_coefficient_α_eV_Å": 0, "conduction_spin_splitting_meV": 0, "conduction_spin_splitting_coefficient_α_eV_Å": 0}, "structure": {"cell": {"a": 9.897, "b": 7.736, "c": 7.022, "beta": 105.09}, "sites": [["Ac", "4i", 0.2089, 0, 0.1254], ["Cr", "4i", 0.3528, 0, 0.7331], ["O", "4i", 0.2644, 0, 0.5043], ["O", "4i", 0.4817, 0, 0.2522], ["O", "8j", 0.189, 0.3308, 0.1474], ["F", "4i", 0.0226, 0, 0.8231]], "relaxed_in": "r²SCAN", "starting_structure": "a guess, made by putting other elements into a known structure and scaling its cell"}, "ground_state": {"method": "r²SCAN", "program": "dft", "energy_above_hull_meV_per_atom": 16, "magnetic_order": "none"}, "notes_on_the_results": {"notes": ["Without the coupling, neither edge is a threefold level that lies clear of the other bands, so no split-off energy is given."]}, "run_times": {"this_property": ["r²SCAN+SOC single point with band energies (14 atoms, 45 k-points, with a search for the band edges over many further k-points): 2.0 min on 16 vCPUs (AMD EPYC)."]}}